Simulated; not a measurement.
{"formula": "B", "space_group": "R-3m", "property": "band gap's change with temperature", "method": {"name": "the non-adiabatic theory of Allen, Heine and Cardona, with r²SCAN's electrons and harmonic phonons from displaced atoms in a supercell", "program": "VASP 6.6.1, with our DFT code for the Born charges, the electronic permittivity and the expansion's effect on the gap; UPET 0.3.1 for the learned potentials; phonopy 4.13.0 to test the phonons; and our own scripts for the force constants, the longest polar waves, Fröhlich's estimate and the expansion", "known_error": "In our tests on tetrahedral group IV, III–V and II–VI semiconductors, 12 slopes near 300 K were typically 12% off measurement, mostly too gentle, and 15 zero-point shifts 40% off (most against the values in Miglio et al., arXiv:2011.12765), mostly too large in size, but other crystals may err far more: in LiH the method missed nearly all of the gap's measured fall from 0 to 300 K."}, "notes": ["Each shift, and each change of the cell, is from the static crystal, whose atoms are at rest. A band edge's shift is positive upward in energy. The edges' wave vectors are the ground state's, and a real or warm crystal may order its valleys otherwise. Excitons, spin–orbit coupling and the phonons' anharmonicity are left out.", "The thermal expansion is by the quasi-harmonic approximation to first order, in the learned potential PET-OMAD, on a structure that the potential relaxed and DFT didn't. Its strains are put on the cell that is given, and DFT gives their effect on the gap.", "The phonons were calculated in one supercell, of 144 atoms and with one wave vector for its electrons, and interpolated to a mesh of 16×16×16, with a correction for longer polar waves.", "Fröhlich's binding, αħω, is what the field of the polar phonons alone would give a carrier at its band edge, and is only for comparison. Its mass is the square of the mean of √m over directions and over the edge's bands, a polar phonon's energy from the edge.", "A band edge's k is in the reciprocal vectors of the cell that is given.", "The remaining notes are on the crystal's structure and ground state.", "The gap in r²SCAN is typically 20 to 30% too narrow, by our tests."], "caution": "Some of these results are doubtful; see the notes after them.", "values": {"slope_at_300_K_meV_per_K": null, "zero_point_shift_meV": null, "shift_at_300_K_meV": null, "change_from_0_to_300_K_meV": null, "band_gap_at_300_K_in_r²SCAN_eV": null, "by_vibrations_at_a_fixed_lattice": {"slope_at_300_K_meV_per_K": -0.21, "zero_point_shift_meV": -192, "shift_at_300_K_meV": -217}, "valence_edge_at_a_fixed_lattice": {"at": "the zone-boundary point k = (0, 0, 1.5)", "slope_at_300_K_meV_per_K": 0.02, "zero_point_shift_meV": 36, "shift_at_300_K_meV": 37}, "conduction_edge_at_a_fixed_lattice": {"at": "a point near k = (0, 0.59, 0.41)", "slope_at_300_K_meV_per_K": -0.19, "zero_point_shift_meV": -156, "shift_at_300_K_meV": -180}, "frohlich_coupling": {"hole": 0.012, "electron": 0.018}, "frohlich_binding_meV": {"hole": 1, "electron": 2}, "frohlich_mass_m_e": {"hole": 0.34, "electron": 0.71}, "mean_electronic_permittivity": 9.0, "mean_static_permittivity": 9.2, "mean_polar_phonon_meV": 95, "mean_phonon_meV": 88, "rms_displacement_along_one_axis_pm": {"B": {"0 K": 5.0, "300 K": 5.7}}}, "measured": ["Measured on B (beta-rhombohedral, R-3m): electronic permittivity 8.4 (polycrystal, short-wavelength side of the 21 um absorption band).", "Measured on B (phase not stated): static permittivity 13 (at 0.5 MHz).", "Measured on B (β-rhombohedral, R-3m): static permittivity 10.6.", "Measured on B (β-B, R-3m): static permittivity 13 (at 0.5 MHz)."], "structure": {"cell": {"a": 4.899, "c": 12.514}, "sites": [["B", "18h", 0.1185, 0.8815, 0.3914], ["B", "18h", 0.1371, 0.8629, 0.1424]], "relaxed_in": "r²SCAN", "starting_structure": "a measured one from the Crystallography Open Database"}, "ground_state": {"method": "r²SCAN", "program": "our DFT code", "energy_above_hull_meV_per_atom": 0, "band_gap_eV": 1.61, "magnetic_order": "none"}, "notes_on_the_results": {"notes": ["The expansion changes the volume by +1.18% at 0 K and +1.27% at 300 K, by which temperature it has changed a by +0.23% and c by +0.82%.", "That would move the gap by −25 meV at 0 K and −29 meV at 300 K, with a slope of −0.034 meV/K.", "A second learned potential, PET-MAD, gives its own expansion, likewise of a structure that it relaxed, which moves the gap by +18 meV at 0 K and +21 meV at 300 K, with a slope of +0.020 meV/K.", "The two potentials differ too much for either to be trusted.", "With that expansion the gap's shifts at 0 and 300 K would be −217 and −245 meV, with a slope of −0.248 meV/K. Those totals are too unsure to be among the values, and the shifts at a fixed lattice aren't those of a real crystal.", "Halving that mesh moves the shifts at 0 and 300 K by 1 and 0 meV, and the slope by 0.01 meV/K.", "Another valley lies close to the conduction edge, and may shift differently.", "In VASP's runs for the vibrations, the gap between the wave vectors of the ground state's edges is 1.59 eV before any shift.", "The remaining notes are on the crystal's structure and ground state.", "Learned potentials relaxed some other structures of this formula and put them higher, and DFT didn't calculate them, so one may still be lower."]}, "run_times": {"this_property": ["Our DFT code, r²SCAN single point, 8 runs (12 atoms): from 1 s (6×6×6 k-mesh) to 5 s (432 k-points) on 4 vCPUs (AMD EPYC), summing to 24 s.", "Our DFT code, r²SCAN DFPT permittivity and Born charges with their ground state (12 atoms, 6×6×6 k-mesh, 6×6×6 k-mesh for the field's response in a reduced basis): 24 s on 16 vCPUs (AMD EPYC).", "The learned potential PET-OMAD, relaxation, and quasi-harmonic phonons in supercells (12-atom unit cell): 73 s on 4 vCPUs (Intel Xeon).", "Our DFT code, r²SCAN single point with band energies, 11 runs (12 atoms): from 2 s (5×5×5 k-mesh, bands at 36 k-points) to 4 s (100 k-points, bands at 36 k-points) on 4 vCPUs, summing to 29 s.", "The learned potential PET-MAD, relaxation, and quasi-harmonic phonons in supercells (12-atom unit cell): 2.0 min on 4 vCPUs (Intel Xeon)."]}}